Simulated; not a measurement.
{"step": "the O vacancy + H₂ → 2 H on its cations", "site": "a vacancy of O", "place": "0.1 Å into the amorphous Al₂O₃ from interface 1, amorphous ZrO₂ under amorphous Al₂O₃", "stack": "amorphous ZrO₂ on amorphous Al₂O₃", "series": ["the reactions of one O vacancy (at O247, a vacancy of O) in a stack of amorphous ZrO₂ on amorphous Al₂O₃, by the reagent", "the step the O vacancy + H₂ → 2 H on its cations, at the O vacancy of amorphous Al₂O₃ in a stack of amorphous ZrO₂ on amorphous Al₂O₃, by its depth at interface 1, amorphous ZrO₂ under amorphous Al₂O₃"], "model": "The clean cell has 250 atoms and is 11.0 × 11.0 Å in the plane. It repeats 12 Å of amorphous ZrO₂ and 11 Å of amorphous Al₂O₃, with no vacuum. The periodic stack has 12 Å of amorphous ZrO₂ and 11 Å of amorphous Al₂O₃, with two abrupt interfaces and no hydrogen. Both glasses were melted and quenched together, with walls to keep their cations from mixing, on the learned potential NEP89, and then annealed on the learned potential PET-MAD, while a restraint kept the layers from polarising along the normal. This one was chosen from 8 that r²SCAN relaxed, by their energies, gaps, built-in fields and odd coordinations. It was made with Hf, of which Zr then replaced all. r²SCAN aged it by keeping whichever of 294 local disturbances lowered it, and relaxed its atoms and its period at a fixed area. The glass rearranged a little on that replacement, with atoms moving by up to 1.3 Å. It is one model of many possible local structures.", "method": "Plane-wave PAW DFT in our DFT code, with waves that fade out about a cutoff of 510 eV and end at 561, the one k-point (¼, ¼, ¼) and 0.01 eV of Gaussian smearing. A model of springs sketched routes for this step, with its possible partners and the sides from which they meet. A learned potential followed those, and proposed 3 routes. The meta-GGA r²SCAN took a single point at each one's top, and relaxed the ends of each, with all atoms free in a fixed lattice. It ran a climbing-image nudged elastic band of five inner images on 2 of them, and the one with about the lowest top is given, with a preference for the named bonds and for low ends. The screened hybrid HSE06 then relaxed that route's ends and band again. The values in the double range-separated hybrid HISS are single points on HSE06's structures. The values in r²SCAN+rVV10 and the GGA RPBE are single points on r²SCAN's structures. The periodic images of each stage's fitted dipole are removed by this study's own model of layered dielectrics. Every functional's start, top and end were solved with a search for lower electronic states. This is one step at one site of one model, and another mechanism can be lower. The energies have no vibrations, tunnelling or temperature.", "known_errors": "Against 10 measured activation energies of H₂'s reaction with dangling bonds and of the H's loss, with zero-point terms, HSE06 was 0.35 eV off on average (16% of their size). That missed our marks, but beat predicting no change between like cases. The others' mean misses were: HISS 0.36 eV (17%), r²SCAN 0.39 eV (18%). At the Si and Ge of a channel, its barriers counted from H₂ in the gas were on average 0.33 eV too low (21%), and its energies to free an H atom 0.48 eV too high (18%). Some of the measured barriers count from H₂ dissolved in the oxide, which could move that first error by 0.1 eV (6%) either way. Those are all in Si, SiGe, SiC or SiO₂, and no other material's, passivant's or step's energy was checked. In 162 cases drawn at random, a wider search from another seed found a top over 0.1 eV lower in r²SCAN for 11, by up to 1.05 eV (65% of its barrier). In 124 cases, VASP's r²SCAN barrier on the same structures differed by 0.01 eV on average (0.9%). A site alone was relaxed once from the clean stack's structure, with no search for lower forms. ", "notes": ["In HSE06 and r²SCAN the start reacted as it relaxed, so it was relaxed again with Al131–H252, Al134–H251 and Zr2–H251 held apart, at about a learned potential's distance. It is no minimum, and energies that count from it depend on that distance.", "In HSE06 and r²SCAN the start's H₂ is stretched, so it is bound to the site and not free.", "In HSE06 and r²SCAN the program warned that the band's barrier is doubtful.", "In HSE06 and r²SCAN no point of the path is higher than its start, which stands for the top.", "The two paths differ in whether O96–Al146 and Zr22–O94 change, so some of the functionals' spread may come from that."], "conventions": "The reaction energy is the end's less the start's. Each is this route's own local minimum, with the reactants or the products side by side, and their lowest form can lie well under it. Atoms keep their numbers in the clean stack, but for added ones and the site's own H, which follow those, and z runs across the layers. Each near atom is given in one periodic image, so a bond may cross the cell's edge. An IAO charge is an atom's charge in our DFT code's intrinsic atomic orbitals.", "bonds_in_HSE06": {"broken": ["O96–Al146", "Al131–Al134", "H251–H252"], "formed": ["Zr24–H251", "Al131–H252"]}, "barrier_eV": {"HSE06": 0.0, "HISS": 0.0, "r²SCAN": 0.0, "r²SCAN+rVV10": 0.0, "RPBE": 0.0}, "reverse_barrier_eV": {"HSE06": 1.33, "HISS": 1.57, "r²SCAN": 1.38, "r²SCAN+rVV10": 1.36, "RPBE": 1.09}, "reaction_energy_eV": {"HSE06": -1.33, "HISS": -1.57, "r²SCAN": -1.38, "r²SCAN+rVV10": -1.36, "RPBE": -1.09}, "eV over the neutral site alone and H₂ in the gas": {"start": {"HSE06": 0.77, "HISS": 0.74, "r²SCAN": 0.71, "r²SCAN+rVV10": 0.6, "RPBE": 1.18}, "top": {"HSE06": 0.77, "HISS": 0.74, "r²SCAN": 0.71, "r²SCAN+rVV10": 0.6, "RPBE": 1.18}, "end": {"HSE06": -0.56, "HISS": -0.83, "r²SCAN": -0.67, "r²SCAN+rVV10": -0.76, "RPBE": 0.09}}, "agreement_of_the_functionals": {"spread_of_the_barrier": "0.00 eV, where HSE06's barrier is 0.00 eV", "all_give_the_reaction_energy_one_sign": true}, "paths": {"HSE06": {"distance_along_it_angstrom": [0.0, 0.8, 1.57, 2.49, 3.3, 3.78, 4.79], "uncorrected_energy_eV": [0.0, -0.31, -1.23, -1.31, -1.26, -1.33, -1.32], "lengths_angstrom": {"Zr2–H251": [2.07, 1.9, 1.9, 1.93, 1.97, 2.02, 2.05], "Zr24–H251": [3.32, 3.33, 3.31, 3.25, 2.54, 2.13, 2.09], "O96–Al146": [2.16, 2.18, 2.26, 2.64, 2.57, 2.65, 2.5], "Al131–Al134": [2.66, 2.78, 2.91, 2.96, 2.97, 2.99, 3.19], "Al131–H252": [2.59, 1.97, 1.66, 1.67, 1.66, 1.67, 1.65], "Al134–H251": [2.82, 2.71, 2.69, 2.59, 2.4, 2.41, 2.49], "H251–H252": [0.8, 1.25, 1.97, 2.06, 2.03, 2.07, 2.08]}}, "r²SCAN": {"distance_along_it_angstrom": [0.0, 0.65, 1.32, 2.0, 2.59, 3.3, 3.89], "uncorrected_energy_eV": [0.0, -0.16, -1.07, -1.27, -1.25, -1.35, -1.37], "lengths_angstrom": {"Zr2–H251": [2.07, 1.93, 1.89, 1.94, 1.97, 2.03, 2.05], "Zr22–O94": [3.11, 3.11, 3.11, 3.09, 3.0, 2.8, 2.6], "Zr24–H251": [3.32, 3.31, 3.29, 3.15, 2.6, 2.1, 2.08], "Al131–Al134": [2.67, 2.75, 2.87, 2.95, 2.98, 3.07, 3.24], "Al131–H252": [2.59, 2.08, 1.69, 1.66, 1.65, 1.66, 1.64], "Al134–H251": [2.82, 2.68, 2.73, 2.5, 2.36, 2.42, 2.49], "H251–H252": [0.81, 1.09, 1.78, 2.02, 2.0, 2.06, 2.09]}}}, "hydrogen's_vibrations_in_r²SCAN": {"moving_atoms_with_all_others_held": ["H251", "H252"], "harmonic_modes_per_cm": {"start": [334, 601, 877, 1043, 1481, 3244], "top": [334, 601, 877, 1043, 1481, 3244], "end": [640, 775, 884, 1044, 1362, 1782], "H₂ in the gas": [4437]}, "zero_point_energy_to_add_eV": {"barrier": {"H": 0.0, "D": 0.0}, "top_over_H₂_in_the_gas": {"H": 0.19, "D": 0.14}, "reverse_barrier": {"H": 0.068, "D": 0.048}, "reaction_energy": {"H": -0.068, "D": -0.048}}}, "electrons_in_HSE06": {"gap of amorphous ZrO₂, eV": 5.06, "start": {"iao_charges": {"H251": 0.0, "H252": 0.03, "Al131": 0.82, "Al134": 0.99, "Zr2": 1.43}, "localised orbitals over the valence edge of amorphous ZrO₂": [{"eV": 2.23, "spin": "both", "filling": 1.0, "largest_shares": {"Al131": 0.25, "H252": 0.14, "Al134": 0.14, "H251": 0.07}}]}, "top": {"iao_charges": {"H251": 0.0, "H252": 0.03, "Al131": 0.82, "Al134": 0.99, "Zr2": 1.43}, "localised orbitals over the valence edge of amorphous ZrO₂": [{"eV": 2.23, "spin": "both", "filling": 1.0, "largest_shares": {"Al131": 0.25, "H252": 0.14, "Al134": 0.14, "H251": 0.07}}]}, "end": {"iao_charges": {"H251": -0.29, "H252": -0.28, "Al131": 1.16, "Al134": 1.28, "Zr2": 1.48}, "localised orbitals over the valence edge of amorphous ZrO₂": [{"eV": 0.48, "spin": "both", "filling": 1.0, "largest_shares": {"H251": 0.33, "O242": 0.11, "O48": 0.11, "H252": 0.09}}]}}, "ends_in_HSE06": {"start": [{"atom": "H251", "bonds_angstrom": {"H252": 0.805, "Zr2": 2.068}, "bond_angles_degrees": [81.3]}, {"atom": "H252", "bonds_angstrom": {"H251": 0.805}}, {"atom": "Al131", "bonds_angstrom": {"O82": 1.75, "O88": 1.801, "O228": 1.815, "Al134": 2.661}, "bond_angles_degrees": [81.3, 84.8, 87.7, 106.8, 121.9, 153.7]}, {"atom": "Al134", "bonds_angstrom": {"O238": 1.828, "O242": 1.854, "O232": 1.906, "O191": 2.041, "Al131": 2.661}}, {"atom": "Zr2", "bonds_angstrom": {"O48": 1.996, "O210": 2.057, "H251": 2.068, "O226": 2.091, "O221": 2.104, "O50": 2.147}}], "end": [{"atom": "H251", "bonds_angstrom": {"Zr2": 2.046, "Zr24": 2.085}, "bond_angles_degrees": [110.9]}, {"atom": "H252", "bonds_angstrom": {"Al131": 1.649, "Zr2": 2.199}, "bond_angles_degrees": [138.5]}, {"atom": "Al131", "bonds_angstrom": {"H252": 1.649, "O82": 1.71, "O88": 1.755, "O228": 1.772}, "bond_angles_degrees": [89.9, 100.5, 100.9, 114.0, 114.9, 136.4]}, {"atom": "Al134", "bonds_angstrom": {"O238": 1.777, "O242": 1.784, "O232": 1.833, "O191": 1.861}, "bond_angles_degrees": [87.8, 89.2, 98.9, 99.2, 134.5, 157.4]}, {"atom": "Zr2", "bonds_angstrom": {"O48": 1.972, "O210": 2.036, "H251": 2.046, "O221": 2.159, "O226": 2.189, "H252": 2.199, "O50": 2.253}}]}, "near_atoms_in_HSE06_angstrom": {"start": {"H252": [0.0, 0.0, 0.0], "H251": [-0.51, 0.61, 0.11], "Zr2": [-1.15, 0.01, -1.76], "Al134": [2.22, -0.01, 0.38], "O242": [1.64, 1.75, 0.44], "O191": [1.3, 0.04, 2.2], "Al152": [-0.6, 0.25, 2.5], "Al131": [1.13, -2.27, -0.51], "O116": [-1.07, -1.41, 1.92], "O221": [-2.2, -1.36, -0.55], "O100": [-2.05, 0.89, 1.56], "O48": [0.29, 1.19, -2.48], "O210": [-1.89, 1.88, -1.32], "Al123": [-2.72, -0.73, 1.09], "O228": [1.16, -2.66, 1.26], "O238": [3.03, 0.51, -1.17], "Zr24": [1.83, 2.28, -1.54], "Al162": [1.4, 2.3, 2.11], "O96": [-0.3, 2.16, 2.68], "O82": [0.21, -3.22, -1.65], "Al172": [-1.94, 2.7, 1.75], "O226": [-1.43, -1.28, -3.38], "O232": [3.73, -1.03, 0.96], "O50": [-3.18, 0.09, -2.45], "O88": [2.83, -2.87, -0.6], "O64": [0.39, 3.66, -2.04], "Al124": [2.94, -2.78, 1.38], "Al133": [2.71, -0.01, 3.4], "Zr15": [-3.35, -2.01, -2.27], "O244": [0.99, -5.27, 0.23], "Al146": [-1.15, 3.01, 4.47]}, "top, those over 0.1 Å from the start": {}, "end, those over 0.1 Å from the start": {"H252": [0.66, -1.02, -0.73], "H251": [0.29, 1.0, -0.38], "Zr2": [-1.03, 0.07, -1.63], "Al134": [2.45, 0.14, 0.55], "O242": [2.22, 1.91, 0.58], "O191": [1.44, 0.01, 2.11], "Al152": [-0.5, 0.3, 2.38], "Al131": [1.13, -2.58, -0.47], "O100": [-1.95, 0.89, 1.41], "O48": [0.22, 1.1, -2.76], "O238": [2.75, 0.28, -1.2], "Zr24": [1.67, 2.13, -1.46], "Al162": [1.53, 2.44, 2.11], "O96": [-0.17, 2.16, 2.47], "O82": [0.22, -3.38, -1.68], "Al172": [-1.84, 2.71, 1.68], "O226": [-1.38, -1.31, -3.29], "O232": [3.82, -0.99, 1.0], "O64": [0.32, 3.51, -2.04], "Zr15": [-3.25, -2.0, -2.25], "O244": [1.01, -5.13, 0.25], "Al146": [-1.18, 3.08, 4.56]}}, "other_routes_in_r²SCAN": ["Its top lies 0.05 eV over the given one's."], "run_times": ["r²SCAN relaxation in our DFT code (250 atoms): 46 s on 16 vCPUs (AMD EPYC).", "r²SCAN single point with a search for lower states in our DFT code, 4 runs (249 to 251 atoms): 138 to 349 s each on 16 vCPUs (AMD EPYC, Intel Xeon).", "sketches of the reaction's routes from a model of springs: 3 s on 2 vCPUs (AMD EPYC).", "searches for saddles and their ends with a learned potential, and not DFT (251 atoms): 36 s on one shared H100.", "r²SCAN single point in our DFT code, 3 runs (251 atoms): 33 to 43 s each on 16 vCPUs (AMD EPYC, Intel Xeon).", "r²SCAN relaxation of a reaction's end in our DFT code, 8 runs (249 to 251 atoms): 73 to 215 s each on 16 vCPUs (AMD EPYC, Intel Xeon).", "r²SCAN elastic band in our DFT code, 2 runs (251 atoms): 471 to 774 s each on 16 vCPUs (AMD EPYC).", "HSE06 relaxation in our DFT code (250 atoms): 357 s on 16 vCPUs (AMD EPYC).", "HSE06 single point with a search for lower states in our DFT code (250 atoms): 613 s on 32 vCPUs (AMD EPYC).", "HSE06 relaxation of a reaction's end in our DFT code, 3 runs (251 atoms): 358 to 1,236 s each on 16 vCPUs (AMD EPYC, AMD EPYC 9755, AMD EPYC 9R45).", "HSE06 elastic band in our DFT code (251 atoms): 3,334 s on 32 vCPUs (AMD EPYC 9755).", "HSE06 single point with a search for lower states in our DFT code, 3 runs (249 to 251 atoms): 40 to 43 s each on one H100.", "HSE06 relaxation of a reaction's end in our DFT code (249 atoms): 27 s on one H100.", "HISS single point with a search for lower states in our DFT code, 3 runs (249 to 251 atoms): 59 to 89 s each on one H100.", "HISS single point with a search for lower states in our DFT code (250 atoms): 638 s on 32 vCPUs (AMD EPYC).", "RPBE single point with a search for lower states in our DFT code, 4 runs (249 to 251 atoms): 74 to 248 s each on 16 vCPUs (AMD EPYC, Intel Xeon).", "r²SCAN+rVV10 single point with a search for lower states in our DFT code, 4 runs (249 to 251 atoms): 131 to 317 s each on 16 vCPUs (AMD EPYC, Intel Xeon).", "r²SCAN displacements of hydrogen in our DFT code, 2 runs (251 atoms): 234 to 541 s each on 16 vCPUs (AMD EPYC, Intel Xeon)."]}